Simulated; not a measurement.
{"formula": "NiMnTe6", "space_group": "R-3", "property": "electric field gradients and quadrupole couplings", "method": {"name": "r²SCAN", "program": "our DFT code", "known_error": "In our tests on 74 crystals, none a known magnet or with a U, 83 quadrupole couplings lay typically 10% from the measured ones, but small ones can be far off, and in four salts with nearly degenerate d orbitals Fe's Mössbauer splittings were mostly 1.6 to 3 times too large."}, "notes": ["The gradients are for atoms at rest. Vzz is the tensor's principal value of largest size. A coupling is the size of eQVzz/h, for the isotope's tabulated quadrupole moment Q (Stone, IAEA, INDC(NDS)-0833, 2021).", "Spin–orbit coupling is left out, which can move the gradients at and beside Te. In our tests it moved some heavy elements' by next to nothing, and Bi's in Bi₂Se₃ by over half.", "The gradient at Ni is less sure than the known error says. In our repeats of gradients over 0.3 × 10²¹ V/m² that passed our other checks, our DFT code's and VASP's sizes differed by over a quarter at 17 of 48 sites of Ni and 12 of 44 of Ir, against 4% of all others.", "The gradients are those of the magnetic state, whose order, uneven filling of the orbitals or slight distortion can give a site a gradient or an asymmetry that the structure's symmetry forbids. Where it makes a site's atoms differ, the largest is given. An NQR line leaves out the hyperfine field of that order, which would split it.", "The remaining notes are on the crystal's structure and ground state.", "r²SCAN can give a metal moments that are too large, or that the real one lacks, and can choose the wrong order."], "caution": "Some of these results are doubtful; see the notes after them.", "structure": {"cell": {"a": 6.736, "c": 15.662}, "sites": [["Ni", "3a", 0, 0, 0], ["Mn", "3b", 0, 0, 0.5], ["Te", "18f", 0.0208, 0.3227, 0.7522]], "relaxed_in": "r²SCAN", "starting_structure": "a calculated one from the Alexandria database"}, "values": {"sites": {"Ni": {"Vzz_1e21_V_per_m2": -0.57, "asymmetry": 0.0, "isotope": "61Ni", "quadrupole_coupling_size_MHz": 2.24, "highest_NQR_line_MHz": 1.12}, "Mn": {"Vzz_1e21_V_per_m2": 1.69, "asymmetry": 0.0, "Vzz_axis": "along c", "isotope": "55Mn", "quadrupole_coupling_size_MHz": 13.5, "highest_NQR_line_MHz": 4.05}, "Te": {"Vzz_1e21_V_per_m2": 25.7, "asymmetry": 0.84}}}, "ground_state": {"method": "r²SCAN", "program": "our DFT code", "energy_above_hull_meV_per_atom": 151, "magnetic_order": "antiferromagnetic"}, "notes_on_the_results": {"notes": ["By Löwdin's projections, Mn's d orbitals hold 5.57 electrons, and dxy + dx²−y² − (dxz + dyz)/2 − dz² is +0.05, with z along the axis of Vzz. These counts move charge from anions to cations, so they compare only between sites with like neighbours, and to about 0.03 electron. A positive imbalance makes Vzz more positive, but uneven p orbitals, which aren't counted, often outweigh it.", "At Ni and Te, a coarser mesh of k-points may change the gradient by up to a quarter, or by 0.04 × 10²¹ V/m² where it is small.", "Where the asymmetry is near 1, Vzz's sign and axis say little."]}, "run_times": {"this_property": ["Our DFT code, r²SCAN single point with electric field gradients, 2 runs (16 atoms, spin-polarised): 75 s (256 k-points) and 2.0 min (500 k-points) on 16 vCPUs (Intel Xeon).", "Our DFT code, r²SCAN single point (16 atoms, 256 k-points, spin-polarised): 95 s on 16 vCPUs (Intel Xeon).", "Together these used 78 vCPU-minutes."]}}